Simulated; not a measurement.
{"formula": "GaTe", "space_group": "R-3m", "property": "electronic permittivity and Born charges", "method": {"name": "HSE06 perturbation theory, with the ions held, on the structure from r²SCAN+rVV10", "program": "dft", "known_error": "In our tests of HSE06 on 19 crystals without moments, the electronic permittivity was typically 2% from the measured one, and at worst 35% too low."}, "notes": ["The indices and the reflectance, at normal incidence, hold well below the gap and above the vibrations, and the polarisability is by Clausius and Mossotti's relation. A single permittivity is a mean over directions, and the single index and the reflectance follow from the mean electronic permittivity. The principal indices are listed lowest first, and the birefringence is their spread.", "Tensors have x along a and y in the plane of a and b, and a Born tensor is that of the atom at its site's listed position, with a row for each direction of the field.", "The structure's stability wasn't tested in HSE06.", "The values leave out spin–orbit coupling."], "caution": "Some of these results are doubtful; see the notes after them.", "values": {"electronic_permittivity": 8.31, "refractive_index": 2.88, "principal_refractive_indices": [2.62, 3.005, 3.005], "birefringence": 0.384, "reflectance_below_the_gap": 0.235, "electronic_polarisability_Å3_per_formula_unit": 10.3, "electronic_permittivity_tensor": [[9.03, 0, 0], [0, 9.03, 0], [0, 0, 6.87]], "born_charges_e": [{"site": "Ga", "mean": 1.74, "tensor": [[2.22, 0, 0], [0, 2.22, 0], [0, 0, 0.79]]}, {"site": "Te", "mean": -1.74, "tensor": [[-2.22, 0, 0], [0, -2.22, 0], [0, 0, -0.79]]}]}, "measured": ["Measured on GaTe (C2/m): electronic permittivity 6.2."], "structure": {"cell": {"a": 4.083, "c": 25.264}, "sites": [["Ga", "6c", 0, 0, 0.0478], ["Te", "6c", 0, 0, 0.2361]], "relaxed_in": "r²SCAN+rVV10", "starting_structure": "a guess, made by putting other elements into another crystal's structure, and relaxing or resizing it with learned potentials"}, "ground_state": {"method": "r²SCAN+rVV10", "program": "dft", "energy_above_hull_meV_per_atom": 6, "magnetic_order": "none"}, "notes_on_the_results": {"notes": ["Those differ slightly, which adds to the error of any difference between the runs, and can by itself fail a check.", "The field's first k-mesh was too coarse, so HSE06's response is from a finer one.", "Where the gap without exact exchange is narrow or closed, as it is here, HSE06's electronic permittivity can be far off.", "The remaining notes are on the crystal's structure and ground state.", "The crystal lies 6 meV per atom above another structure of this formula, a measured one (COD 2107252) in space group C2/m.", "In r²SCAN+rVV10, a gap as narrow as this crystal's is often half the real one, or less."]}, "run_times": {"this_property": ["HSE06 single point (4 atoms, 81 k-points): 5 s on 16 vCPUs (Intel Xeon).", "HSE06 DFPT permittivity and Born charges with their ground state (4 atoms, 81 k-points): 5.3 min on 16 vCPUs (Intel Xeon).", "r²SCAN DFPT permittivity and Born charges with their ground state (4 atoms, 81 k-points): 54 s on 4 vCPUs (Intel Xeon).", "r²SCAN DFPT permittivity and Born charges with their ground state (4 atoms, 242 k-points, 512-point k-mesh for the density and further k-points of its own for the field's response): 1.9 min on 4 vCPUs (Intel Xeon).", "HSE06 DFPT permittivity and Born charges with their ground state (4 atoms, 392 k-points, further k-points of its own for the field's response): 8.4 min on 32 vCPUs (Intel Xeon).", "Together these used 6.1 vCPU-hours."]}}